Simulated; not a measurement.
{"formula": "YNiSi3", "space_group": "Cmmm", "property": "cell", "units": {"volume": "Å³ per atom", "a": "Å", "b": "Å", "c": "Å"}, "notes": ["A calculated cell leaves out zero-point and thermal expansion, unless its method names them.", "The starting structure is a calculated one from the Materials Project, with 10 atoms in the primitive cell.", "A method without structure_from relaxed the crystal itself. Its time sums all of its runs on this crystal, with any search of magnetic orders. A method with structure_from starts from that ground state, whose runs its time leaves out, and so does one with relaxed_again_from, which then relaxes the crystal by its own method. Runs on elements and free atoms, which many crystals share, are mostly left out too. Machines differ, so like runs' times can differ severalfold. K-points are counted before symmetry."], "calculated": {"the local density approximation": [{"method": "LDA", "program": "our DFT code", "values": {"volume": 15.59, "a": 3.871, "b": 20.706, "c": 3.889}, "vCPU_hours": 0.14, "longest_run": "Our DFT code, LDA relaxation (10 atoms, 240 k-points, 5 steps): 16 s on 4 vCPUs (AMD EPYC)"}], "GGAs": [{"method": "BLYP", "program": "our DFT code", "values": {"volume": 17.23, "a": 4.01, "b": 21.196, "c": 4.055}, "vCPU_hours": 0.17, "longest_run": "Our DFT code, BLYP single point (10 atoms, 243 k-points, spin-polarised, light settings): 29 s on 4 vCPUs (AMD EPYC)"}, {"method": "PBE", "program": "our DFT code", "values": {"volume": 16.43, "a": 3.94, "b": 21.041, "c": 3.964}, "vCPU_hours": 0.22, "longest_run": "Our DFT code, PBE single point (10 atoms, 560 k-points): 35 s on 4 vCPUs (AMD EPYC)"}, {"method": "PBEsol", "program": "our DFT code", "values": {"volume": 15.94, "a": 3.899, "b": 20.873, "c": 3.917}, "vCPU_hours": 0.15, "longest_run": "Our DFT code, PBEsol relaxation (10 atoms, 240 k-points, 5 steps): 16 s on 4 vCPUs (AMD EPYC)"}, {"method": "revPBE", "program": "our DFT code", "values": {"volume": 16.67, "a": 3.958, "b": 21.137, "c": 3.984}, "vCPU_hours": 0.21, "longest_run": "Our DFT code, revPBE single point (10 atoms, 243 k-points, spin-polarised, light settings): 22 s on 4 vCPUs (AMD EPYC)"}, {"method": "RPBE", "program": "our DFT code", "values": {"volume": 16.76, "a": 3.965, "b": 21.172, "c": 3.992}, "vCPU_hours": 0.17, "longest_run": "Our DFT code, RPBE single point (10 atoms, 243 k-points, spin-polarised, light settings): 25 s on 4 vCPUs (AMD EPYC)"}], "GGAs with dispersion forces": [{"method": "BEEF-vdW", "program": "VASP 6.6.1", "values": {"volume": 16.39, "a": 3.937, "b": 21.056, "c": 3.955}}, {"method": "optB86b-vdW", "program": "VASP 6.6.1", "values": {"volume": 16.23, "a": 3.927, "b": 20.961, "c": 3.944}}, {"method": "PBE+D3", "program": "our DFT code", "values": {"volume": 15.86, "a": 3.89, "b": 20.874, "c": 3.907}, "vCPU_hours": 0.32, "longest_run": "Our DFT code, PBE+D3 single point with band energies (10 atoms, 280 k-points, bands at 270 k-points): 29 s on 16 vCPUs (AMD EPYC)"}, {"method": "rev-vdW-DF2", "program": "VASP 6.6.1", "values": {"volume": 16.26, "a": 3.929, "b": 20.965, "c": 3.948}}, {"method": "revPBE+D3", "program": "our DFT code", "values": {"volume": 15.58, "a": 3.864, "b": 20.813, "c": 3.874}, "vCPU_hours": 0.24, "longest_run": "Our DFT code, revPBE+D3 relaxation (10 atoms, 640 k-points, 4 steps): 24 s on 16 vCPUs (AMD EPYC)"}, {"method": "rVV10", "program": "VASP 6.6.1", "values": {"volume": 16.72, "a": 3.967, "b": 21.111, "c": 3.992}}, {"method": "vdW-DF-cx", "program": "VASP 6.6.1", "values": {"volume": 16.09, "a": 3.916, "b": 20.927, "c": 3.927}}, {"method": "vdW-DF2", "program": "VASP 6.6.1", "values": {"volume": 17.54, "a": 4.037, "b": 21.297, "c": 4.08}}, {"method": "vdW-DF3-opt2", "program": "VASP 6.6.1", "values": {"volume": 16.22, "a": 3.926, "b": 20.947, "c": 3.943}}], "meta-GGAs": [{"method": "LAK", "program": "VASP 6.6.1", "values": {"volume": 16.51, "a": 3.94, "b": 21.064, "c": 3.978}}, {"method": "MS2", "program": "VASP 6.6.1", "values": {"volume": 16.07, "a": 3.905, "b": 20.887, "c": 3.94}}, {"method": "revTPSS", "program": "VASP 6.6.1", "values": {"volume": 15.95, "a": 3.902, "b": 20.888, "c": 3.913}}, {"method": "r²SCAN", "program": "our DFT code", "values": {"volume": 16.25, "a": 3.925, "b": 20.932, "c": 3.955}, "vCPU_hours": 0.15, "longest_run": "Our DFT code, r²SCAN relaxation (10 atoms, 560 k-points, 4 steps): 34 s on 4 vCPUs (Intel Xeon Platinum 8375C)"}, {"method": "r²SCAN", "program": "VASP 6.6.1", "values": {"volume": 16.24, "a": 3.924, "b": 20.924, "c": 3.956}}, {"method": "r²SCAN+D3", "program": "our DFT code", "values": {"volume": 15.99, "a": 3.901, "b": 20.858, "c": 3.931}, "vCPU_hours": 0.26, "longest_run": "Our DFT code, r²SCAN+D3 single point (10 atoms, 640 k-points): 36 s on 4 vCPUs (AMD EPYC)"}, {"method": "r²SCAN+D4", "program": "our DFT code", "values": {"volume": 16.09, "a": 3.91, "b": 20.887, "c": 3.941}, "vCPU_hours": 0.44, "longest_run": "Our DFT code, r²SCAN+D4 single point (10 atoms, 640 k-points): 45 s on 4 vCPUs (AMD EPYC)"}, {"method": "r²SCAN+rVV10", "program": "our DFT code", "values": {"volume": 16.14, "a": 3.914, "b": 20.907, "c": 3.945}, "vCPU_hours": 0.31, "longest_run": "Our DFT code, r²SCAN+rVV10 single point (10 atoms, 640 k-points): 22 s on 16 vCPUs (Intel Xeon)"}], "hybrid functionals": [{"method": "B3LYP", "program": "our DFT code", "values": {"volume": 16.72, "a": 3.965, "b": 21.032, "c": 4.009}, "vCPU_hours": 3.8, "longest_run": "Our DFT code, B3LYP relaxation (10 atoms, 100 k-points, 6 steps): 5.4 min on 16 vCPUs (AMD EPYC)"}, {"method": "HSE06", "program": "our DFT code", "values": {"volume": 16.11, "a": 3.91, "b": 20.917, "c": 3.939}, "vCPU_hours": 3.1, "longest_run": "Our DFT code, HSE06 relaxation (10 atoms, 100 k-points, 6 steps): 3.0 min on 16 vCPUs (AMD EPYC)"}, {"method": "HSE06+D3", "program": "our DFT code", "values": {"volume": 15.43, "a": 3.854, "b": 20.7, "c": 3.869}, "vCPU_hours": 2.1, "longest_run": "Our DFT code, HSE06+D3 relaxation (10 atoms, 100 k-points, 7 steps): 3.2 min on 16 vCPUs (AMD EPYC)"}, {"method": "HSEsol", "program": "our DFT code", "values": {"volume": 15.79, "a": 3.885, "b": 20.793, "c": 3.908}, "vCPU_hours": 2.6, "longest_run": "Our DFT code, HSEsol single point (10 atoms, 100 k-points, spin-polarised): 4.2 min on 16 vCPUs (AMD EPYC)"}, {"method": "PBE0", "program": "our DFT code", "values": {"volume": 16.07, "a": 3.908, "b": 20.903, "c": 3.935}, "vCPU_hours": 4.0, "longest_run": "Our DFT code, PBE0 single point (10 atoms, 100 k-points, spin-polarised): 6.7 min on 16 vCPUs (AMD EPYC)"}, {"method": "r²SCAN0", "program": "our DFT code", "values": {"volume": 15.99, "a": 3.902, "b": 20.838, "c": 3.935}, "vCPU_hours": 3.0, "longest_run": "Our DFT code, r²SCAN0 relaxation (10 atoms, 100 k-points, 6 steps): 4.2 min on 16 vCPUs (AMD EPYC)"}, {"method": "r²SCANh", "program": "our DFT code", "values": {"volume": 16.14, "a": 3.916, "b": 20.892, "c": 3.946}, "vCPU_hours": 2.7, "longest_run": "Our DFT code, r²SCANh single point (10 atoms, 100 k-points, spin-polarised): 3.3 min on 16 vCPUs (AMD EPYC)"}]}, "without_a_value": [{"methods": ["SCAN in VASP"], "why": "Our set-up doesn't run it."}, {"methods": ["AM05 in VASP"], "why": "Our set-up doesn't run it."}, {"methods": ["optB88-vdW in VASP"], "why": "Our set-up doesn't run it."}, {"methods": ["PBE+U in our DFT code"], "why": "Our set-up doesn't run it: PBE+U's Hubbard U and elements' energies were fitted to oxides, and don't hold in an alloy."}, {"methods": ["OFR2 in VASP"], "why": "Our set-up doesn't run it."}]}